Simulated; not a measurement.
{"formula": "K3VMo3O13·2H2O", "space_group": "C2/m", "property": "Bader charges", "method": {"name": "r²SCAN, with Bader's analysis of the density", "program": "our DFT code", "known_error": "In our tests on over 100 crystals, our DFT code's and VASP's mean charges of an element differed by 0.01 e in the median, and by about 0.3 e at most, in perchlorates, where our DFT code's match a calculation with all the electrons."}, "notes": ["Sites are numbered by element in the order of the structure's list, and are given only where an element's atoms differ by 0.05 e or more.", "A Bader charge is not an oxidation state: in a salt it's usually smaller, and in an alloy it also counts how the atoms share the space.", "Our own script averages the atoms' charges, and gives any maximum of the density on a bond between two like atoms of a non-metal or metalloid to those atoms.", "The remaining notes are on the crystal's structure and ground state.", "In a chromate or an alkali metal's vanadate, the gap in r²SCAN can be too wide, as four were by 15 to 23% in our tests."], "values": {"mean_charges_e": {"K": 0.9, "V": 2.29, "Mo": 2.77, "O": -1.05, "H": 0.61}, "charges_of_unlike_sites_e": {"O1": -1.3, "O2": -0.89, "O3": -0.96, "O4": -1.06, "O5": -0.9, "O6": -0.94, "O7": -0.91, "O8": -1.14, "O9": -1.24, "O10": -1.07}, "mean_basin_volumes_Å3": {"K": 19.7, "V": 6.5, "Mo": 9.2, "O": 15.6, "H": 2.0}}, "structure": {"cell": {"a": 14.711, "b": 12.765, "c": 9.295, "beta": 128.56}, "sites": [["K", "2a", 0, 0, 0], ["K", "2d", 0, 0.5, 0.5], ["K", "8j", 0.2143, 0.1943, 0.2712], ["V", "4i", 0.117, 0, 0.4932], ["Mo", "4i", 0.2715, 0, 0.9636], ["Mo", "8j", 0.066, 0.1763, 0.7275], ["O", "4i", 0.059, 0, 0.693], ["O", "4i", 0.1518, 0, 0.3591], ["O", "4i", 0.2359, 0, 0.11], ["O", "4i", 0.2507, 0, 0.7098], ["O", "4i", 0.4201, 0, 0.1048], ["O", "8j", 0.0386, 0.1754, 0.8826], ["O", "8j", 0.0796, 0.306, 0.6946], ["O", "8j", 0.0871, 0.1451, 0.4971], ["O", "8j", 0.1321, 0.3637, 0.3553], ["O", "8j", 0.2272, 0.1418, 0.883], ["H", "8j", 0.0491, 0.3741, 0.2664], ["H", "8j", 0.1655, 0.4156, 0.323]], "relaxed_in": "r²SCAN", "starting_structure": "a measured one from the Crystallography Open Database"}, "ground_state": {"method": "r²SCAN", "program": "our DFT code", "energy_above_hull_meV_per_atom": 8, "magnetic_order": "none"}, "run_times": {"this_property": ["Our DFT code, r²SCAN single point with Bader charges (52 atoms, 60 k-points): 50 s on 16 vCPUs (AMD EPYC)."]}}